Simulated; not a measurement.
{"formula": "NaLiTcBr6", "space_group": "P-31c", "property": "altermagnetism and spin splitting", "method": {"name": "r²SCAN+rVV10", "program": "dft", "known_error": "Its classing of a given order agreed with a second analysis for all 137 antiferromagnets in our tests, so it is as sure as the calculated order and structure."}, "notes": ["These values belong to the calculated collinear order, which may well not be the real one, and another order would have others.", "The remaining notes are on the crystal's structure and ground state.", "Without a U, the gap in r²SCAN+rVV10 of a compound with moments on an open d shell can be several times too narrow.", "r²SCAN+rVV10 can choose the wrong magnetic order, or give one to a crystal that really has none."], "values": {"is_altermagnet": false, "largest_spin_moment_within_a_sphere_μB": 2.18}, "structure": {"cell": {"a": 6.681, "c": 12.509}, "sites": [["Na", "2b", 0, 0, 0], ["Li", "2c", "1/3", "2/3", 0.25], ["Tc", "2d", "2/3", "1/3", 0.25], ["Br", "12i", 0.0175, 0.3681, 0.6333]], "relaxed_in": "r²SCAN+rVV10", "starting_structure": "a calculated one from the Alexandria database"}, "ground_state": {"method": "r²SCAN+rVV10", "program": "dft", "energy_above_hull_meV_per_atom": 15, "magnetic_order": "antiferromagnetic"}, "notes_on_the_results": {"notes": ["In the calculated order, spins are opposed in 2/3 of the Tc–Tc pairs at 6.68 Å and in 2/3 at 7.35 Å. The real crystal's pattern can be another.", "It isn't an altermagnet, since a translation takes one spin's atoms to the other's, which makes the two spins' bands the same at every k-point. None of the orders that were searched is one."]}}